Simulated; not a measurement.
{"material": "amorphous P₀.₈Mg₀.₂O₂.₂ on monolayer MoS₂", "family": "amorphous insulators on monolayer channels", "design": {"channel": "MoS2", "host": "P", "guest": "Mg", "share": 0.2, "nitrogen": 0}, "what": "one periodic stack of amorphous P₀.₈Mg₀.₂O₂.₂ and monolayer MoS₂, with two interfaces", "formula": "Mg8Mo12H8O92P32S24", "method": "A stack is periodic, with one perfect trigonal prismatic sheet of 12 formula units between the two faces of a film of the insulator. The film was melted and quenched alone by the learned potential PET-MAD, with every mass set to 25 u, and four hydrogens on each face, which extra anions balance (two H₂O in an oxide). Restraints kept it within 21 Å, the anions apart, and each hydrogen on an anion near its face. That potential, with D3's dispersion, laid the sheet on the film and set the stack's height. Then r²SCAN+rVV10 relaxed its atoms for up to about eight steps at Γ, and r²SCAN at one other k-point lined up the sheet and the film's middle by the potentials at their atoms. The insulator's edges are medians over 5 cells of the glass alone, which PET-MAD quenched and r²SCAN relaxed. They are from PBE0 with 1/ε∞ of exact exchange, in one snapshot of PET-MAD's zero-point and 300 K vibrations. The sheet is cut from the 2H crystal, as r²SCAN+rVV10 relaxes that. Its edges are the free sheet's in HSE06, each moved as spin–orbit coupling moves r²SCAN's. The code is our DFT code, but for the crystal, the spin–orbit shifts and the glass's ε∞, which are VASP's.", "check_against_measurements": {"summary": "This method failed its check, against 20 barriers for holes by photoemission on MoS₂ and WS₂ of one or more layers. A change of insulator was 1.31 eV off (root mean square), where 0.5 was allowed and predicting no change gives 1.28. The values were 1.0 eV off, and the worst, one each of TiO₂ and ZnO, 2.5 eV. Three changes of channel on silica were 0.95 eV off, against 0.57. Six conduction edges by internal photoemission were from 0.4 eV too low to 1.4 eV too high. These figures are from before hydrogen was tethered to the anions in the melt. The channel's gap, which the barrier for electrons subtracts, is unchecked, as are the density, the permittivity and the bonds.", "properties": {}}, "caveats": ["The barriers rest on the dipoles of the film's faces, which the potential and the assumed amount of hydrogen set, and the standard errors leave that out. The potential feels no long-range field, and nothing keeps a film unpolarised. So a stack's barriers are for the film's middle, between faces whose own can differ by 2 eV. An insulator that is grown on a sheet may meet it quite differently, and its screening of the sheet's gap isn't included.", "A stack has a gap if r²SCAN gives it over 0.3 eV at its one k-point. The others are averaged in, and the mean is unsound if they are the majority.", "By our own rule, a cell is partly crystallised if its cations' strongest Bragg peak is over half a perfect crystal's. Glassy ones have 0.15 to 0.4 of it, and some lie between.", "The hybrid's gaps of these glasses can miss those of real films by about 2 eV either way. Silica's is 9.9 eV against a measured 8.9 (Afanas'ev and Stesmans, 2000).", "The quick quench leaves defects in some films, such as molecules of water, or silicon with under four anions."], "this_stack": {"electron_barrier_ev": 2.018, "hole_barrier_ev": 5.075, "r2scan_gap_at_one_k_point_ev": 2.127}, "mean_of_all_stacks": {"electron_barrier_ev": 2.869, "hole_barrier_ev": 4.214, "percent_with_a_gap": 75.0}, "partly_crystallised": false, "strongest_bragg_peak_of_the_cations": 0.195, "closest_pair_across_without_hydrogen": {"atoms": "S–O", "angstrom": 2.91}, "hydrogens_on_no_anion": 0, "oxygens_with_two_or_more_hydrogens": 0, "quench_ps": 15.3, "structure_from_learned_potential": {"lattice_angstrom": [[11.0, 0.0, 0.0], [-5.5, 9.526, 0.0], [0.0, 0.0, 28.294]], "sites_fractional": [["Mo", 0.1813, 0.6629, 0.0601], ["S", 0.8474, 0.3299, 0.0051], ["S", 0.8493, 0.3302, 0.1149], ["Mo", 0.348, 0.9957, 0.0611], ["S", 0.0143, 0.6637, 0.0055], ["S", 0.0149, 0.6631, 0.1155], ["Mo", 0.1815, 0.1626, 0.0607], ["S", 0.8496, 0.8306, 0.0052], ["S", 0.8477, 0.8302, 0.1153], ["Mo", 0.3493, 0.4966, 0.0591], ["S", 0.0158, 0.162, 0.005], ["S", 0.015, 0.1635, 0.1151], ["Mo", 0.5157, 0.8298, 0.0601], ["S", 0.1814, 0.4975, 0.0045], ["S", 0.1824, 0.4947, 0.1136], ["Mo", 0.515, 0.3302, 0.0604], ["S", 0.1819, 0.9958, 0.0064], ["S", 0.1809, 0.9965, 0.116], ["Mo", 0.6821, 0.6642, 0.0598], ["S", 0.348, 0.3276, 0.0053], ["S", 0.3483, 0.3312, 0.1152], ["Mo", 0.8489, 0.9964, 0.0601], ["S", 0.5162, 0.6645, 0.0045], ["S", 0.5157, 0.6635, 0.1143], ["Mo", 0.6816, 0.1626, 0.0603], ["S", 0.3492, 0.8307, 0.0058], ["S", 0.3485, 0.8283, 0.1156], ["Mo", 0.8481, 0.4973, 0.0603], ["S", 0.5143, 0.1622, 0.0059], ["S", 0.5156, 0.164, 0.1156], ["Mo", 0.0146, 0.8296, 0.0607], ["S", 0.6818, 0.4973, 0.0054], ["S", 0.6816, 0.4982, 0.1152], ["Mo", 0.0152, 0.3289, 0.0593], ["S", 0.6823, 0.9967, 0.0052], ["S", 0.6821, 0.9963, 0.1151], ["P", 0.054, 0.5418, 0.5186], ["O", 0.1138, 0.3218, 0.8346], ["O", 0.0768, 0.4115, 0.5221], ["P", 0.3913, 0.4479, 0.6067], ["O", 0.4163, 0.5929, 0.2149], ["P", 0.5438, 0.3436, 0.8791], ["P", 0.1124, 0.1318, 0.3748], ["O", 0.0907, 0.6992, 0.4152], ["O", 0.8915, 0.7465, 0.8143], ["O", 0.8903, 0.6276, 0.3207], ["O", 0.1333, 0.2681, 0.3602], ["O", 0.9057, 0.7256, 0.7271], ["P", 0.9481, 0.8107, 0.4924], ["O", 0.4362, 0.1289, 0.3006], ["O", 0.3555, 0.8827, 0.3269], ["P", 0.3889, 0.7577, 0.3231], ["O", 0.247, 0.1213, 0.5878], ["O", 0.228, 0.8746, 0.707], ["O", 0.1871, 0.6705, 0.5051], ["O", 0.8805, 0.6095, 0.8886], ["P", 0.2891, 0.5636, 0.2419], ["O", 0.3373, 0.1877, 0.4756], ["O", 0.473, 0.5856, 0.6293], ["O", 0.3686, 0.0881, 0.6566], ["O", 0.3866, 0.4213, 0.5548], ["O", 0.991, 0.0856, 0.8712], ["O", 0.0724, 0.1875, 0.5184], ["O", 0.5506, 0.8225, 0.3246], ["P", 0.1954, 0.7002, 0.8664], ["P", 0.8026, 0.7189, 0.7673], ["O", 0.695, 0.006, 0.7451], ["O", 0.2989, 0.425, 0.7085], ["P", 0.3562, 0.0286, 0.7106], ["O", 0.2001, 0.1791, 0.6711], ["O", 0.23, 0.4501, 0.2783], ["O", 0.9312, 0.2214, 0.5843], ["O", 0.3167, 0.6506, 0.36], ["O", 0.7448, 0.6114, 0.2488], ["O", 0.3477, 0.1238, 0.7438], ["O", 0.4075, 0.3879, 0.4142], ["O", 0.2281, 0.3771, 0.6226], ["O", 0.1804, 0.9266, 0.2949], ["O", 0.3492, 0.5375, 0.8336], ["O", 0.4084, 0.9654, 0.4359], ["O", 0.3616, 0.6739, 0.7608], ["P", 0.884, 0.6016, 0.6913], ["Mg", 0.4086, 0.6345, 0.6961], ["O", 0.0398, 0.2809, 0.6842], ["O", 0.086, 0.6977, 0.8302], ["P", 0.8816, 0.4866, 0.3403], ["O", 0.848, 0.1921, 0.5027], ["P", 0.0868, 0.1642, 0.8278], ["O", 0.6584, 0.2104, 0.7592], ["O", 0.9943, 0.6537, 0.2388], ["O", 0.2874, 0.7004, 0.6672], ["O", 0.1009, 0.8915, 0.4814], ["O", 0.7859, 0.4617, 0.7104], ["P", 0.5308, 0.0932, 0.4159], ["O", 0.3372, 0.7581, 0.8409], ["O", 0.8059, 0.998, 0.3037], ["P", 0.2218, 0.4483, 0.8658], ["Mg", 0.6332, 0.1687, 0.3106], ["Mg", 0.2644, 0.23, 0.5306], ["O", 0.3499, 0.9393, 0.2367], ["P", 0.1879, 0.3223, 0.6769], ["O", 0.2603, 0.4046, 0.9098], ["P", 0.9496, 0.5988, 0.4336], ["O", 0.6469, 0.8098, 0.245], ["O", 0.1709, 0.9925, 0.8992], ["P", 0.0729, 0.9812, 0.2844], ["P", 0.1841, 0.7484, 0.6688], ["O", 0.7566, 0.3643, 0.3195], ["O", 0.9366, 0.8368, 0.2745], ["O", 0.8518, 0.6381, 0.644], ["P", 0.6658, 0.9228, 0.2829], ["O", 0.6734, 0.3539, 0.9045], ["O", 0.5988, 0.0814, 0.3722], ["O", 0.6071, 0.0159, 0.2658], ["P", 0.3762, 0.2472, 0.4268], ["O", 0.4826, 0.0009, 0.7124], ["O", 0.4166, 0.193, 0.8953], ["O", 0.9734, 0.546, 0.5597], ["O", 0.8542, 0.4995, 0.8065], ["P", 0.9166, 0.6242, 0.8378], ["O", 0.6528, 0.1545, 0.4558], ["P", 0.4202, 0.6956, 0.8093], ["Mg", 0.8744, 0.1542, 0.6498], ["O", 0.715, 0.1583, 0.6755], ["Mg", 0.1714, 0.4526, 0.3422], ["P", 0.8022, 0.169, 0.4494], ["O", 0.6688, 0.5852, 0.7668], ["O", 0.4973, 0.2161, 0.4085], ["O", 0.5681, 0.7722, 0.8217], ["O", 0.8006, 0.8579, 0.76], ["O", 0.6036, 0.7751, 0.7013], ["O", 0.2, 0.7715, 0.9108], ["O", 0.0026, 0.0671, 0.4162], ["O", 0.0478, 0.0123, 0.3371], ["P", 0.34, 0.9802, 0.2883], ["O", 0.7911, 0.8284, 0.3895], ["P", 0.8488, 0.9371, 0.4249], ["O", 0.8448, 0.5015, 0.3951], ["P", 0.7324, 0.9016, 0.7171], ["O", 0.3259, 0.0027, 0.8305], ["O", 0.3382, 0.7106, 0.272], ["O", 0.1514, 0.7968, 0.6235], ["Mg", 0.6763, 0.3951, 0.7713], ["Mg", 0.9731, 0.7033, 0.5918], ["O", 0.8682, 0.89, 0.476], ["O", 0.0376, 0.1152, 0.7804], ["O", 0.2366, 0.1819, 0.841], ["O", 0.2447, 0.1294, 0.3925], ["P", 0.8971, 0.677, 0.2672], ["O", 0.9029, 0.7679, 0.5416], ["O", 0.9488, 0.4963, 0.4723], ["P", 0.2905, 0.0829, 0.8626], ["O", 0.8744, 0.6724, 0.4579], ["O", 0.1442, 0.5357, 0.8743], ["O", 0.7605, 0.0094, 0.4387], ["O", 0.5155, 0.4519, 0.9045], ["O", 0.8409, 0.9811, 0.6804], ["Mg", 0.233, 0.8287, 0.4618], ["O", 0.0189, 0.4935, 0.3373], ["O", 0.1153, 0.0908, 0.2496], ["O", 0.5504, 0.3508, 0.8269], ["O", 0.1741, 0.5655, 0.2101], ["P", 0.9857, 0.2474, 0.5355], ["P", 0.308, 0.1767, 0.6351], ["O", 0.4304, 0.3341, 0.632], ["P", 0.6485, 0.1098, 0.723], ["O", 0.0421, 0.6279, 0.6921], ["O", 0.8985, 0.2685, 0.415], ["H", 0.1072, 0.5882, 0.2251], ["H", 0.4469, 0.9601, 0.2308], ["H", 0.5513, 0.7349, 0.2324], ["H", 0.7053, 0.6743, 0.2496], ["H", 0.7587, 0.4506, 0.9007], ["H", 0.1714, 0.903, 0.9065], ["H", 0.0224, 0.0295, 0.8885], ["H", 0.4165, 0.4329, 0.9059]]}, "structure_after_r2scan": {"lattice_angstrom": [[11.0, 0.0, 0.0], [-5.5, 9.526, 0.0], [0.0, 0.0, 28.294]], "sites_fractional": [["Mo", 0.2303, 0.6594, 0.0652], ["S", 0.8963, 0.3257, 0.0098], ["S", 0.8985, 0.3264, 0.1204], ["Mo", 0.3975, 0.9924, 0.0657], ["S", 0.0632, 0.6586, 0.01], ["S", 0.0633, 0.6597, 0.12], ["Mo", 0.2305, 0.1592, 0.0649], ["S", 0.8976, 0.8264, 0.0096], ["S", 0.8969, 0.8259, 0.1203], ["Mo", 0.3979, 0.4925, 0.0642], ["S", 0.0638, 0.1588, 0.0094], ["S", 0.0642, 0.1598, 0.1199], ["Mo", 0.5641, 0.826, 0.0654], ["S", 0.2302, 0.4939, 0.0096], ["S", 0.2319, 0.4912, 0.1188], ["Mo", 0.5636, 0.3257, 0.0651], ["S", 0.2317, 0.992, 0.0104], ["S", 0.2298, 0.9928, 0.1204], ["Mo", 0.7308, 0.6596, 0.0648], ["S", 0.3971, 0.325, 0.0095], ["S", 0.3968, 0.3263, 0.12], ["Mo", 0.8974, 0.9928, 0.065], ["S", 0.5647, 0.6606, 0.0094], ["S", 0.5641, 0.6584, 0.1198], ["Mo", 0.7306, 0.1594, 0.0654], ["S", 0.3976, 0.8262, 0.0103], ["S", 0.3972, 0.8252, 0.1209], ["Mo", 0.897, 0.4925, 0.0652], ["S", 0.5636, 0.1585, 0.0102], ["S", 0.5642, 0.1597, 0.1208], ["Mo", 0.0636, 0.8259, 0.065], ["S", 0.7305, 0.4926, 0.01], ["S", 0.7303, 0.4929, 0.1203], ["Mo", 0.0638, 0.3258, 0.0645], ["S", 0.7303, 0.9928, 0.0101], ["S", 0.7311, 0.9927, 0.1205], ["P", 0.0337, 0.5413, 0.5146], ["O", 0.101, 0.3224, 0.8428], ["O", 0.0556, 0.4105, 0.5184], ["P", 0.3897, 0.4515, 0.6041], ["O", 0.382, 0.582, 0.2159], ["P", 0.5504, 0.354, 0.88], ["P", 0.0943, 0.1335, 0.3747], ["O", 0.062, 0.7021, 0.4122], ["O", 0.8921, 0.7547, 0.8154], ["O", 0.8488, 0.6184, 0.3181], ["O", 0.1162, 0.2726, 0.3638], ["O", 0.9108, 0.7285, 0.7287], ["P", 0.9284, 0.8104, 0.493], ["O", 0.416, 0.1208, 0.2987], ["O", 0.3293, 0.874, 0.3255], ["P", 0.3537, 0.7436, 0.3208], ["O", 0.2424, 0.1242, 0.5864], ["O", 0.2251, 0.8755, 0.7037], ["O", 0.1674, 0.6682, 0.5003], ["O", 0.8855, 0.6199, 0.8904], ["P", 0.2502, 0.5496, 0.2406], ["O", 0.3201, 0.1871, 0.4729], ["O", 0.4733, 0.59, 0.626], ["O", 0.3663, 0.0927, 0.6552], ["O", 0.383, 0.4229, 0.5522], ["O", 0.9729, 0.0624, 0.8565], ["O", 0.061, 0.1915, 0.5191], ["O", 0.5136, 0.8009, 0.3206], ["P", 0.2005, 0.713, 0.8673], ["P", 0.8056, 0.7251, 0.7682], ["O", 0.69, 0.0065, 0.7448], ["O", 0.3002, 0.4339, 0.7056], ["P", 0.3522, 0.0288, 0.7092], ["O", 0.1997, 0.1858, 0.6699], ["O", 0.1902, 0.4358, 0.2771], ["O", 0.9154, 0.2267, 0.5829], ["O", 0.2823, 0.6395, 0.3588], ["O", 0.7231, 0.6206, 0.2439], ["O", 0.3397, 0.1199, 0.7431], ["O", 0.3977, 0.3876, 0.4112], ["O", 0.227, 0.3814, 0.6203], ["O", 0.158, 0.9288, 0.2999], ["O", 0.3283, 0.5358, 0.825], ["O", 0.391, 0.9609, 0.4342], ["O", 0.3572, 0.6899, 0.7564], ["P", 0.8834, 0.6028, 0.6932], ["Mg", 0.4083, 0.6437, 0.6942], ["O", 0.0397, 0.2889, 0.6814], ["O", 0.0889, 0.7097, 0.8316], ["P", 0.8468, 0.4829, 0.3387], ["O", 0.8318, 0.1854, 0.5009], ["P", 0.0893, 0.1765, 0.8245], ["O", 0.6513, 0.2091, 0.7604], ["O", 0.971, 0.6529, 0.2395], ["O", 0.2852, 0.7038, 0.6623], ["O", 0.0798, 0.8901, 0.4797], ["O", 0.7895, 0.4627, 0.7129], ["P", 0.5133, 0.0877, 0.4136], ["O", 0.3372, 0.7652, 0.8386], ["O", 0.7691, 0.9778, 0.3005], ["P", 0.2227, 0.4593, 0.8658], ["Mg", 0.6109, 0.1576, 0.3067], ["Mg", 0.2532, 0.231, 0.5294], ["O", 0.3039, 0.9256, 0.2358], ["P", 0.1877, 0.3293, 0.6751], ["O", 0.2852, 0.4334, 0.9076], ["P", 0.9234, 0.599, 0.4318], ["O", 0.6087, 0.7927, 0.2409], ["O", 0.1719, 0.009, 0.9016], ["P", 0.0526, 0.9818, 0.2843], ["P", 0.1797, 0.7489, 0.6659], ["O", 0.723, 0.3545, 0.3205], ["O", 0.9165, 0.838, 0.2752], ["O", 0.8445, 0.6362, 0.6463], ["P", 0.6296, 0.9043, 0.2791], ["O", 0.6761, 0.3526, 0.9041], ["O", 0.5802, 0.0744, 0.37], ["O", 0.5707, 0.9981, 0.2637], ["P", 0.3609, 0.2455, 0.4241], ["O", 0.4797, 0.0032, 0.7106], ["O", 0.4159, 0.2107, 0.8973], ["O", 0.9545, 0.548, 0.5557], ["O", 0.8584, 0.5095, 0.8082], ["P", 0.9201, 0.6339, 0.8397], ["O", 0.6354, 0.1502, 0.4538], ["P", 0.4116, 0.6989, 0.8052], ["Mg", 0.8705, 0.1613, 0.6496], ["O", 0.7128, 0.1649, 0.6763], ["Mg", 0.1326, 0.444, 0.3404], ["P", 0.785, 0.1654, 0.4477], ["O", 0.6719, 0.5919, 0.7666], ["O", 0.4796, 0.2103, 0.4064], ["O", 0.5597, 0.7657, 0.8173], ["O", 0.8064, 0.8659, 0.759], ["O", 0.606, 0.7757, 0.7013], ["O", 0.2123, 0.7884, 0.9111], ["O", 0.988, 0.0657, 0.4172], ["O", 0.0223, 0.02, 0.3358], ["P", 0.3133, 0.973, 0.2876], ["O", 0.7805, 0.8257, 0.3894], ["P", 0.8336, 0.9351, 0.4246], ["O", 0.8145, 0.5034, 0.3941], ["P", 0.7321, 0.9052, 0.717], ["O", 0.3283, 0.019, 0.8331], ["O", 0.2929, 0.6954, 0.2708], ["O", 0.1406, 0.7943, 0.6212], ["Mg", 0.6801, 0.3993, 0.7741], ["Mg", 0.9573, 0.7009, 0.5921], ["O", 0.8486, 0.8899, 0.4766], ["O", 0.0642, 0.1603, 0.7741], ["O", 0.2349, 0.1947, 0.8425], ["O", 0.2276, 0.1288, 0.3898], ["P", 0.8703, 0.6775, 0.2649], ["O", 0.8903, 0.7743, 0.543], ["O", 0.9288, 0.4945, 0.4684], ["P", 0.2912, 0.0981, 0.8651], ["O", 0.8509, 0.669, 0.4603], ["O", 0.1478, 0.5482, 0.8759], ["O", 0.7431, 0.0064, 0.4361], ["O", 0.5386, 0.4735, 0.9043], ["O", 0.8382, 0.9879, 0.6799], ["Mg", 0.2108, 0.8273, 0.4579], ["O", 0.986, 0.4936, 0.3359], ["O", 0.1009, 0.09, 0.2488], ["O", 0.5519, 0.3555, 0.8277], ["O", 0.1367, 0.5476, 0.2076], ["P", 0.9699, 0.2484, 0.5342], ["P", 0.3053, 0.1806, 0.6336], ["O", 0.4286, 0.3376, 0.6295], ["P", 0.6447, 0.1122, 0.7234], ["O", 0.0414, 0.6283, 0.6907], ["O", 0.8809, 0.2664, 0.4135], ["H", 0.0739, 0.579, 0.2203], ["H", 0.3935, 0.9432, 0.2229], ["H", 0.5094, 0.7114, 0.2297], ["H", 0.6845, 0.6851, 0.2431], ["H", 0.7615, 0.448, 0.9038], ["H", 0.1715, 0.9203, 0.9095], ["H", 0.0048, 0.0298, 0.8831], ["H", 0.443, 0.4632, 0.9054]]}, "definitions": "The barrier for holes is the channel's valence edge less the insulator's, and that for electrons is the insulator's conduction edge less the channel's. By our own rule, the glass's valence edge passes over one filled level for every 20 anions, which in oxides usually puts it 0.2 to 0.7 eV under the highest, and with nitrogen can put it further. Its conduction edge passes over up to as many empty levels that are spread over fewer than ten atoms.", "run_times": ["r²SCAN and HSE06 on the channel in our DFT code, 2 runs (3 to 12 atoms): 8 to 30 s each on 16 vCPUs (AMD EPYC, Intel Xeon).", "melt, quench and vibrations of the glass with PET-MAD, 6 runs (112 atoms): 2,535 to 2,893 s each on 4 vCPUs (AMD EPYC).", "r²SCAN relaxation of the glass in our DFT code, with no result: 626 s on 16 vCPUs (AMD EPYC).", "r²SCAN relaxation of the glass in our DFT code, 5 runs (112 atoms): 201 to 725 s each on 16 vCPUs (AMD EPYC).", "levels of the glass in our DFT code, once with HSE06 and twice with dielectric-dependent PBE0, 5 runs (112 atoms): 288 to 422 s each on 16 vCPUs (AMD EPYC).", "melt and quench of the film with PET-MAD, 16 runs (140 atoms): 1,125 to 2,765 s each on 4 vCPUs (AMD EPYC, Intel Xeon).", "relaxation of the sheet on the film with PET-MAD and D3, 16 runs (176 atoms): 482 to 892 s each on 4 vCPUs (AMD EPYC).", "r²SCAN+rVV10 relaxation of the stack in our DFT code, 16 runs (176 atoms): 70 to 193 s each on 16 vCPUs (AMD EPYC, Intel Xeon)."]}